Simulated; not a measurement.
{"material": "amorphous Ta₇₁Al₁₇Y₁₂ oxide", "nominal_atomic_percent": {"Al": 5.3, "O": 68.85, "Ta": 22.12, "Y": 3.74}, "how_its_cells_were_made": "The learned potential PET-MAD-S 1.6 cooled 6 melts of about 100 atoms (starting temperature 4100 to 4400 K) at 90 to 97 K/ps, with its pressure corrected to DFT's, to 45% of their starting temperature, and then to 300 K in a few ps. VASP, in r²SCAN+rVV10 without spin, then relaxed each glass's atoms and volume at 0 K. Springs kept the hot anions from pairing. So fast a quench leaves more disorder than a real glass has, and the composition may really crystallise or unmix.", "cell": "Number 5 of 6. One cell's values scatter about the glass's.", "atoms_in_the_cell": {"Al": 5, "O": 71, "Ta": 23, "Y": 4}, "structure": {"method": "A learned potential's quench, last relaxed in r²SCAN+rVV10 by our DFT code.", "cubic_cell_side_angstrom": 11.167, "positions_angstrom": {"Al": [[9.21, 1.43, 2.54], [6.28, 2.53, 1.79], [0.16, 10.94, 1.77], [1.45, 3.31, 5.7], [0.77, 10.59, 10.31]], "O": [[10.81, 6.71, 6.66], [1.79, 5.05, 6.39], [2.18, 6.91, 1.07], [0.07, 9.89, 5.38], [3.62, 5.62, 2.71], [9.58, 0.95, 6.04], [5.28, 9.18, 5.9], [5.17, 3.44, 2.92], [8.76, 4.98, 5.08], [9.21, 8.21, 0.58], [4.83, 9.16, 8.51], [7.16, 9.8, 10.5], [4.18, 10.51, 10.78], [5.26, 1.39, 0.95], [9.93, 11.05, 3.04], [5.12, 0.94, 3.99], [6.24, 4.05, 9.85], [3.78, 6.82, 6.16], [7.14, 9.52, 3.78], [10.38, 10.48, 0.05], [8.68, 6.33, 2.69], [6.59, 4.56, 7.27], [1.17, 0.46, 8.99], [10.57, 1.66, 1.35], [8.45, 5.77, 10.97], [1.27, 1.5, 5.28], [7.25, 2.96, 4.54], [3.68, 0.38, 7.79], [3.73, 7.69, 10.65], [9.28, 8.18, 8.93], [3.34, 2.69, 4.73], [1.43, 4.08, 4.01], [5.57, 2.09, 6.61], [4.36, 2.96, 8.63], [1.53, 0.13, 0.57], [10.82, 3.58, 6.23], [7.59, 10.22, 6.67], [3.47, 8.13, 2.84], [4.53, 5.25, 0.15], [6.04, 6.34, 1.74], [4.56, 5.82, 8.33], [1.29, 7.34, 4.62], [1.78, 2.87, 7.55], [1.22, 8.93, 10.09], [7.12, 4.0, 1.34], [7.52, 1.3, 2.19], [2.33, 8.83, 7.02], [5.21, 4.65, 5.21], [1.79, 4.01, 1.3], [9.37, 10.84, 8.85], [6.34, 6.93, 4.88], [1.18, 0.31, 3.2], [0.71, 9.23, 2.14], [3.63, 10.84, 2.38], [0.06, 3.31, 9.98], [7.05, 7.15, 7.27], [7.0, 1.18, 8.75], [8.19, 2.57, 7.19], [1.49, 6.82, 8.36], [0.04, 6.49, 10.81], [3.22, 10.71, 5.25], [8.83, 7.88, 5.6], [5.33, 8.76, 1.17], [9.76, 2.4, 3.91], [10.14, 4.43, 1.24], [2.25, 5.05, 9.81], [9.27, 5.34, 8.22], [6.25, 7.15, 10.32], [0.02, 6.63, 2.46], [2.97, 2.03, 2.25], [2.91, 2.05, 10.49]], "Ta": [[5.54, 6.02, 6.52], [7.06, 8.71, 5.39], [6.36, 2.91, 8.17], [3.84, 9.84, 6.92], [1.69, 7.16, 10.26], [6.65, 5.41, 0.06], [3.47, 0.69, 0.69], [2.89, 3.91, 2.89], [9.1, 3.17, 5.52], [4.03, 4.62, 9.59], [5.4, 2.64, 4.82], [8.98, 9.43, 10.33], [2.9, 0.81, 3.94], [0.2, 3.26, 0.62], [5.34, 8.86, 10.29], [1.58, 7.78, 2.72], [10.95, 0.31, 4.75], [9.02, 6.97, 7.49], [9.73, 6.4, 1.11], [1.9, 6.93, 6.44], [2.57, 1.62, 8.65], [4.24, 7.1, 1.42], [8.36, 0.48, 7.55]], "Y": [[0.3, 4.71, 8.22], [5.91, 10.66, 2.39], [10.19, 6.56, 4.46], [6.86, 5.2, 3.5]]}}, "density": {"method": "The volume that VASP's r²SCAN+rVV10 gave after the learned potential's quench.", "known_error": "It was 4% from the measured density (root mean square) in 45 oxide glasses and dense films.", "g_per_cm3": 6.9}, "thermal_conductivity": {"method": "Calculated by the harmonic theory of Allen and Feldman, in r²SCAN+rVV10 without spin, by our plane-wave PAW DFT code. That relaxed the cell's atoms again at its volume, to 0.003 eV/Å, and found its force constants by perturbation theory, at 500 eV and Γ. They were interpolated to 4×4×4 wavevectors, with the long-ranged forces of the Born charges. A mode's diffusivity sums its couplings to the others by the heat flux, and we gave that sum's delta function a Gaussian's standard deviation of 1.1 meV, which is four spacings of the lower half of the modes. The modes have Bose–Einstein statistics, and the structure is frozen at every temperature. Anharmonicity, the long free paths of sound waves, any electrons' heat and a film's interfaces are left out.", "known_error": "It usually reads low, and it failed its check on films. For about 55 bulk oxide glasses at room temperature, it gave a median 0.8 of the measured value, and 0.65 to 1.1 for eight in ten. About a quarter of those were measured as diffusivities, which we multiplied by our own heat capacities. For 19 oxide and nitride films the median was 0.8 too, but that range was 0.5 to 1.6, and it predicted the changes between one laboratory's films no better than assuming none. In–Zn and In–Ga–Zn oxides read 0.45 to 0.75, and no oxide of Hf or Zr could be checked. Other temperatures are nearly unchecked, and the cold values can be much lower still, as Si₃N₄'s was at 100 K.", "at_300_k_w_per_m_k": 0.734, "along_x_y_and_z_at_300_k_w_per_m_k": [0.774, 0.707, 0.721], "by_temperature_w_per_m_k": {"100 K": 0.363, "150 K": 0.506, "200 K": 0.608, "250 K": 0.681, "300 K": 0.734, "400 K": 0.803, "500 K": 0.842, "600 K": 0.866}}, "dielectric_response": {"method": "Perturbation theory in r²SCAN+rVV10 by our DFT code, on a shifted 2×2×2 mesh, with the ions' part from the harmonic modes at Γ. One soft mode can dominate that part in a cell.", "known_error": "These weren't themselves checked against measurements. In 356 oxide cells both constants were a median 2% above those of a method in VASP, whose static constant erred by about 25% against measured oxides. That one was 1.6 to 1.8 times too high for five of nine films with much La or Zr, and only 0.4 to 0.6 of the four highest measured constants, those of Nb₂O₅, SrTa₂O₆, LaLuO₃ and a bismuth borate.", "electronic_dielectric_constant": 4.03, "static_dielectric_constant": 16.8, "mean_born_charges_e": {"Al": 3.35, "O": -2.37, "Ta": 5.88, "Y": 4.07}}, "run_times": ["r²SCAN+rVV10 relaxation, perturbation theory with a field and Allen–Feldman sums in our DFT code (103 atoms): 623 s on 16 vCPUs (AMD EPYC)."]}